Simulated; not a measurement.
{"formula": "SrGe2", "space_group": "P-3m1", "property": "relaxed structure and ground state", "method": {"name": "optB88-vdW", "program": "VASP 6.6.1", "in_general": "The crystal is relaxed with density functional theory in VASP, a plane-wave PAW code, using optB88-vdW, a nonlocal van der Waals functional, with spin. DFT starts from a learned potential's guess (PET-MAD or PET-OMat) where that lies near the starting structure, and from the starting structure too where the guess goes far. A few collinear magnetic orders are tried wherever a moment survives, and the relaxation keeps the starting symmetry unless such an order lowers it. All this is at 0 K, for perfectly ordered crystals, without zero-point energy, spin–orbit coupling or a Hubbard U. VASP gives the energies, forces and stresses, and our own optimiser moves the atoms and the cell, with the stress corrected for the finite cutoff."}, "structure": {"cell": {"a": 4.162, "c": 5.133}, "sites": [["Sr", "1a", 0, 0, 0], ["Ge", "2d", "1/3", "2/3", 0.4005]], "relaxed_in": "optB88-vdW", "starting_structure": "a measured one from the Crystallography Open Database", "before_relaxation": {"space_group": "P-3m1", "cell": {"a": 4.104, "c": 5.165}, "sites": [["Sr", "1a", 0, 0, 0], ["Ge", "2d", "1/3", "2/3", 0.406]]}}, "values": {"volume_Å3_per_atom": 25.66, "density_g_per_cm3": 5.02, "formation_energy_eV_per_atom": -0.577, "band_gap_eV": 0.0, "magnetic_order": "none"}, "measured": ["Measured at an unlisted temperature: a = 4.104 Å and c = 5.165 Å (Zeitschrift für Naturforschung B 34, 524, 1979; COD 7221212). That crystal was made under high pressure. The relaxed volume is 2.2% larger. In the measured cell, the relaxed fractional coordinates put every atom within 0.03 Å of its measured place."], "notes_on_the_results": {"notes": ["Relaxed SrGe₂: space group P-3m1, 3 atoms in the primitive cell, 25.66 Å³ per atom, 5.02 g/cm³", "Neighbours: Sr has 6 Ge at 3.16 Å [octahedron, angles 82 to 98°]. Ge has 3 Ge at 2.61 Å and 3 Sr at 3.16 Å.", "Formation energy: −0.577 eV per atom, from fcc Sr (space group Fm-3m) and Ge (space group Fd-3m).", "Magnetism: no moments survive from a start with parallel spins.", "Band gap (optB88-vdW): none, as the valence and conduction bands overlap, by at least 0.20 eV. The density of states at the Fermi level, averaged over about 0.1 eV, is 0.09 per eV per atom."]}, "run_times": {"this_calculation": ["VASP, optB88-vdW single point (3 atoms, 72 k-points, spin-polarised, light settings): 18 s on 16 vCPUs (Intel Xeon).", "The learned potential PET-OMat, finite-difference Hessian to precondition DFT's relaxation, 3 runs (3 atoms): 8 to 9 s each on 4 vCPUs (Intel Xeon), summing to 25 s.", "VASP, optB88-vdW relaxation, 3 runs (3 atoms): from 67 s (144 k-points, 3 steps) to 5.9 min (1,764 k-points, 5 steps) on 16 vCPUs, summing to 8.3 min.", "VASP, optB88-vdW single point with band energies (3 atoms, 800 k-points, bands at 894 k-points): 2.2 min on 16 vCPUs (AMD EPYC).", "Together these used 2.9 vCPU-hours."]}}